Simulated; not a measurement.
{"formula": "ScCu4In", "space_group": "F-43m", "property": "electron–phonon coupling and superconductivity", "method": {"name": "An attempt at harmonic phonons and their coupling to the electrons by linear response in r²SCAN, without spin–orbit coupling, and then at the isotropic Eliashberg equations, with an assumed μ* of 0.13, the conventional value (arXiv:cond-mat/9604124), which we take at the phonons' root mean square energy", "program": "dft"}, "notes": ["The DFT code relaxed the crystal again in r²SCAN, where its volume is the same. Linear response gave its harmonic phonons and their coupling to the electrons, on a mesh that stands for a supercell 12 Å wide. The electrons' smearing of 0.4 eV, with which the phonons were calculated, can hide a weak charge-density wave. For the sums over the Fermi surface, the phonons and their coupling were interpolated onto a much denser mesh."], "caution": "Some of these results are doubtful; see the notes after them.", "structure": {"cell": {"a": 7.014}, "sites": [["Sc", "4a", 0, 0, 0], ["Cu", "16e", 0.6252, 0.6252, 0.6252], ["In", "4c", 0.25, 0.25, 0.25]], "relaxed_in": "r²SCAN", "starting_structure": "a calculated one from the Materials Project"}, "values": {"electron_phonon_coupling_lambda": null, "superconducting_temperature_K": null}, "ground_state": {"method": "r²SCAN", "program": "dft", "energy_above_hull_meV_per_atom": 0, "magnetic_order": "none"}, "notes_on_the_results": {"notes": ["No value is given. It is a semimetal or a poor metal, with a plasma energy of 1.3 eV in r²SCAN, whose few carriers depend too much on the functional and the mesh.", "The run's numbers follow all the same. They may be far off.", "Coupling: λ = 0.05, with 0.08 states per eV per atom at r²SCAN's Fermi level. The phonons that couple have a logarithmic mean of 15.3 meV and a root mean square of 18.7 meV, so λ⟨ω²⟩ = 18 meV². That product goes inversely as the mass of the atoms that move, so it weighs light atoms most, and compares the strength of scattering only between crystals of like masses. The highest phonon is 37.9 meV.", "Phonons under 16.1 meV give half of λ. By wavevector, the 12% of the zone that couples most strongly gives half. The three lowest of the 18 branches give 30%. By the atoms that move, Sc gives 0.01, Cu gives 0.03 and In gives 0.01.", "Transition: the isotropic Eliashberg equations give none down to 0.1 K with an assumed repulsion of μ* = 0.13, or even 0.10.", "The coupling makes the electrons 1 + λ = 1.05 times as heavy, and with that their heat capacity over the temperature is γ = 1.20 mJ/(mol K²) per formula unit. The bands alone give a plasma energy of E = 1.3 eV and a Fermi speed of v = 0.35 × 10⁶ m/s, in the mean over directions. With no isotropic transition, no gap, penetration depth or coherence length is given.", "With an eighth of the points on the mesh for the Fermi surface, λ comes out 25% lower. That is usually mostly the coarser mesh's own error, and no error bar. The density of states on the mesh for the Fermi surface is 6% below the converged one, so λ is probably about as much too low. The figure that is given for the states at the Fermi level is the converged one, and not the mesh's. The phonons' own mesh wasn't refined. At q = (0.5, 0.5, 0.5) in the reciprocal axes of the cell that is given, where a distortion would double the primitive cell, the phonons are merely interpolated, so an instability there could be missed."], "on_the_method": {"known_error": "In our tests on 39 superconductors it gave 0.3 to 5.5 times the measured transition temperature, and typically 1.3 times, on 20 its λ was typically 1.5 times the value inferred from experiment, and a few metals that hardly superconduct, or don't, got transitions of up to 12 K. Those runs had passed the checks that this one failed."}}, "run_times": {"this_property": ["r²SCAN single point, 2 runs (6 atoms): 5 s (5×5×5 k-mesh) and 8 s (1,024 k-points) on 4 vCPUs (AMD EPYC).", "r²SCAN relaxation (6 atoms, 432 k-points, 2 steps): 7 s on 4 vCPUs (AMD EPYC).", "r²SCAN DFPT electron–phonon coupling with its ground state, Boltzmann resistivity and Eliashberg equations (6 atoms, 432 k-points, 16-point q-mesh, 8,192-point fine k- and q-mesh): 39 min on 16 vCPUs (AMD EPYC).", "Together these used 10 vCPU-hours."]}}